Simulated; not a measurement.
{"formula": "SbO2", "space_group": "C2/c", "property": "point defect", "of": {"defect": "O vacancy", "site": ["O", "8f", 0.1924, 0.4483, 0.6761]}, "method": {"name": "DD-RSH-CAM supercell at one k-point, with the atoms held where r²SCAN left them after a search in PBEsol, and corrected for its size", "program": "VASP 6.6.1, with our DFT code for the band gap and the permittivities, and pydefect 0.10.1 for the correction", "known_error": "Seven anion vacancies' levels were 0.2 eV from measured ones on average."}, "notes": ["The remaining notes are on the crystal's structure and ground state.", "The gap in r²SCAN is typically 20 to 30% too narrow, by our tests."], "caution": "Some of these results are doubtful; see the notes after them.", "values": {"host_band_gap_eV": 4.24, "stable_charges": [2, 0, -1, -2], "transition_levels": [{"charges": "+2/0", "above_valence_band_eV": 2.3, "below_conduction_band_eV": 1.94}, {"charges": "0/-1", "above_valence_band_eV": 2.91, "below_conduction_band_eV": 1.33}, {"charges": "-1/-2", "above_valence_band_eV": 2.96, "below_conduction_band_eV": 1.28}]}, "structure": {"cell": {"a": 12.127, "b": 4.864, "c": 5.406, "beta": 104.21}, "sites": [["Sb", "4c", 0.25, 0.25, 0], ["Sb", "4e", 0, 0.2124, 0.25], ["O", "8f", 0.0938, 0.0876, 0.9657], ["O", "8f", 0.1924, 0.4483, 0.6761]], "relaxed_in": "r²SCAN", "starting_structure": "a measured one from the Crystallography Open Database"}, "ground_state": {"method": "r²SCAN", "program": "our DFT code", "energy_above_hull_meV_per_atom": 0, "magnetic_order": "none"}, "notes_on_the_results": {"notes": ["Charges from +2 to −2 were calculated, in a supercell of 72 atoms whose images lie 10.2 Å apart. There, at one mean-value k-point, away from Γ, VASP relaxed 16 defect structures with PBEsol, and then, with r²SCAN, the best at each charge that the defect held. A relaxation stops, often at its first step in the second functional, once it is predicted to gain under 4 meV more in the first or 8 meV in the second, and that gain is counted. One that runs out of steps may have up to 50 meV left. The size correction (after Kumagai and Oba) uses a static permittivity of 12 to 31 by axis. Of two sites it is on the one that is lowest at a charge of 0, by 0.36 eV in PBEsol. Its other charges were started only there, and on another site its levels may differ.", "VASP then ran DD-RSH-CAM on five of the defect's structures and on the perfect cell, with the atoms held. Those are the states that were stable in r²SCAN or might become so, and the hybrid hasn't tested any other charge. The valence-band top is the perfect cell's highest level, moved by r²SCAN's step from its k-point to the true top, and the gap of 4.2 eV is DD-RSH-CAM's by our DFT code. These values leave out spin–orbit coupling, which hardly changes the ground state's gap. DD-RSH-CAM's share of exact exchange falls from 100% at short range to 21% at long range, which is the inverse of the crystal's electronic permittivity, and is half way between at 0.3 Å.", "As the Fermi level rises through the gap, the defect's charge goes from +2 to 0, then −1, then −2. (+2/0) lies 2.30 eV above the valence-band top and 1.94 eV below the conduction-band bottom. It takes more than one electron at once (negative U), and there the charge +1 lies 0.19 eV higher. (0/−1) lies 2.91 eV above the valence-band top and 1.33 eV below the conduction-band bottom. (−1/−2) lies 2.96 eV above the valence-band top and 1.28 eV below the conduction-band bottom.", "Counting from the valence-band top, the study from r²SCAN's energies, in HSE06's gap of 3.5 eV, has (+2/0) at 1.60 eV; (0/−1) at 2.49 eV; (−1/−2) at 2.62 eV. That puts (+2/0) 1.92 eV, (0/−1) 1.02 eV and (−1/−2) 0.90 eV below HSE06's conduction-band bottom.", "At a charge of 0, its 2 nearest Sb (at first 1.97 Å away) move about 0.1 Å inwards. At a charge of −1, with one unpaired electron and 50% of the atoms' spin on two Sb and one O, its 2 nearest Sb (at first 1.97 Å away) move about 0.1 Å inwards. At a charge of −2, its 2 nearest Sb (at first 1.97 Å away) move about 0.1 Å inwards. At a charge of +2, its 2 nearest Sb (at first 1.97 Å away) move about 0.3 Å outwards.", "At a charge of +1, DD-RSH-CAM leaves a force of 1.1 eV/Å, net of any in the perfect cell, on an atom of a localised state that misses being stable by 0.19 eV, so that state might gain up to some tenths of an eV by relaxing.", "The charge −1 is stable by only 0.02 eV, which is within this method's error, so it may not be stable at all. In our tests on nine oxides of Zn, Cd or main-group metals, DD-RSH-CAM's gap was always wider than the measured one, by 0.7 eV on average. So this gap may be too wide, and levels may lie nearer one edge or both than is given."]}, "run_times": {"this_property": ["Our DFT code, r²SCAN DFPT permittivity and Born charges with their ground state (12 atoms, 100 k-points, further k-points of its own for the field's response): 13 s on 16 vCPUs (AMD EPYC).", "Our DFT code, RPA@r²SCAN dielectric matrix at one q-point with its ground state (12 atoms, 6 k-points, 645 empty bands, 150 eV screening cutoff): 11 s on 16 vCPUs (Intel Xeon).", "Our DFT code, DD-RSH-CAM single point (12 atoms, 60 k-points): 23 s on 16 vCPUs (AMD EPYC).", "Our DFT code, DD-RSH-CAM's screened stand-in single point with band energies (12 atoms, 60 k-points, bands at 3 k-points): 60 s on 16 vCPUs (Intel Xeon).", "Our DFT code, r²SCAN single point (12 atoms, 60 k-points): 4 s on 4 vCPUs (AMD EPYC).", "Our DFT code, HSE06 single point with band energies (12 atoms, 60 k-points, bands at 3 k-points): 2.5 min on 16 vCPUs (Intel Xeon).", "Our DFT code, r²SCAN single point with band energies (12 atoms, 120 k-points, bands at 4 k-points): 8 s on 4 vCPUs (AMD EPYC).", "Our DFT code, r²SCAN DFPT Γ-point phonons, permittivity and Born charges with their ground state (12 atoms, 100 k-points, further k-points of its own for the field's response): 26 s on 16 vCPUs (AMD EPYC).", "pydefect, finite-size charge corrections, 20 runs: 1 to 2 s each on 4 vCPUs, summing to 33 s.", "Its runs, timed or not, include those on the perfect crystal, and the semilocal search for the defect's structures."]}}